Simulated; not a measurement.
{"formula": "Ag2Ga2TeSe3", "space_group": "C2", "property": "point defect", "of": {"defect": "F on Se's site", "site": ["Se", "4c", 0.251, 0.2306, 0.286]}, "method": {"name": "r²SCAN+rVV10 supercell at one k-point, searched from several starting structures in PBEsol, corrected for its size, and set against HSE06's band edges", "program": "VASP 6.6.1, with our DFT code for the band edges and the permittivity, and pydefect 0.10.1 for the correction", "known_error": "Twenty donors' levels were 0.15 eV from measured ones on average, but the seven deeper than 0.1 eV were 0.4 off and the worst 1.4; formation energies were 0.5 eV off for Schottky and Frenkel pairs, nearly all in halides, and a like calculation of neutral oxygen vacancies was 0.8 eV off."}, "notes": ["F₂ is taken as no richer than at 1000 K and 1 bar, and all else is at 0 K.", "Only the nearest neighbours are listed, so longer bonds may be left out.", "The remaining notes are on the crystal's structure and ground state.", "r²SCAN+rVV10 puts Cu's and Ag's filled d levels too high, so such a compound's gap is typically 0.6 to 1.1 eV too narrow, and can close."], "caution": "Some of these results are doubtful; see the notes after them.", "structure": {"cell": {"a": 12.629, "b": 6.01, "c": 6.144, "beta": 117.71}, "sites": [["Ag", "4c", 0.1343, 0, 0.8754], ["Ga", "4c", 0.1276, 0.4748, 0.3867], ["Te", "2a", 0, 0.7146, 0], ["Se", "2b", 0, 0.2561, 0.5], ["Se", "4c", 0.251, 0.2306, 0.286]], "relaxed_in": "r²SCAN+rVV10", "starting_structure": "a calculated one from the Materials Project"}, "values": {"host_band_gap_eV": 1.37, "stable_charges": [1, -1], "transition_levels": [{"charges": "+1/-1", "above_valence_band_eV": 0.89, "below_conduction_band_eV": 0.48}], "formation_energy_with_fermi_level_at_valence_band_top_eV": {"+1": 0.82, "0": 1.96, "-1": 2.59}, "formation_energy_with_fermi_level_in_mid_gap_eV": 1.5, "growth_for_these_energies": {"favours_the_defect": "most", "chemical_potentials_from_elements_at_0_K_eV": {"F": -3.69, "Se": -0.68}, "in_equilibrium_with": ["the phases into which the crystal would decompose, in its place", "elemental Ag", "solid Ga₂Se₃ from the Materials Project", "solid GaF₃ from the Materials Project", "solid AgGaTe₂ from the Materials Project"]}}, "ground_state": {"method": "r²SCAN+rVV10", "program": "our DFT code", "energy_above_hull_meV_per_atom": 12, "magnetic_order": "none"}, "notes_on_the_results": {"notes": ["Charges from +1 to −1 were calculated, in a supercell of 48 atoms whose images lie 11.1 Å apart. There, at one mean-value k-point, away from Γ, VASP relaxed nine defect structures with PBEsol, and then, with r²SCAN+rVV10, the best at each charge that the defect held. A relaxation stops, often at its first step in the second functional, once it is predicted to gain under 4 meV more in the first or 8 meV in the second, and that gain is counted. One that runs out of steps may have up to 50 meV left. The size correction (after Kumagai and Oba) uses a static permittivity of 10.8 to 11.1 by axis. Of two sites it is on the one that is lowest at a charge of +1, by 0.07 eV in PBEsol. Its other charges were started only there, and on another site its levels may differ.", "Aligned by the mean electrostatic potential, HSE06's valence-band top lies 0.32 eV below r²SCAN+rVV10's, and its conduction-band bottom 0.25 eV above r²SCAN+rVV10's, whose gap is 0.79 eV with the supercell's settings. These values leave out spin–orbit coupling, which narrows the ground state's gap by 0.07 eV. Unless it is said below, a deep level stays put while those edges move, so its depth changes by that edge's shift.", "The level (+1/−1) takes more than one electron at once (negative U), and there the charge 0 lies 0.25 eV higher.", "At a charge of +1, it has 2 Ga at 1.99 Å, where Se had 2 Ga at 2.42 Å and 2 Ag at 2.65 Å (of which 2 Ag are now 3.90 to 3.99 Å away), and lies 0.9 Å off the site. At a charge of −1, it has 1 Ga at 1.85 Å and 1 Ag at 2.47 Å, where Se had 2 Ga at 2.42 Å and 2 Ag at 2.65 Å (of which 1 Ag is now 2.91 Å away and 1 Ga is now 2.65 Å away), and lies 1.1 Å off the site, and one Ga atom has moved 0.9 Å towards the defect's site.", "These energies put the crystal 12 meV per atom above its competing phases of other formulas, which is within the functional's error, so it is taken as level with them, which narrows the chemical potentials' range or fixes them.", "The following capture's numbers are only for information, and aren't settled, since its level may in truth be shallow. At a charge of 0 the defect can capture an electron from the conduction-band bottom, which frees 0.73 eV. The atoms then move, by 5.2 amu^½ Å in mass-weighted distance, and give 0.25 eV to phonons, so the emission peaks at 0.48 eV. Of that relaxation, 0.05 eV is the correction for the cell's size, mostly for the ions' polarisation beyond it. The motion and its forces are only those within the cell. By the forces that set off that motion, the phonons' mean energy is 24 meV, and so the Huang–Rhys factor is 10. That makes the band 0.18 eV wide at half its height in the cold, and 0.27 eV at 300 K. The two states' parabolas cross 0.24 eV up, which is the classical barrier to capture without light. Any error in HSE06's gap passes into these energies. This capture is at the level (0/−1), 0.64 eV above the valence-band top and 0.73 eV below the conduction-band bottom. That isn't among the levels above, since the state at a charge of 0 misses being stable by 0.25 eV where it comes nearest. In that state, with one unpaired electron and 42% of the atoms' spin on one Ga, one Se and one Ag, it has 1 Ga at 1.87 Å and 1 Ag at 2.41 Å, where Se had 2 Ga at 2.42 Å and 2 Ag at 2.65 Å (of which 1 Ag is now 2.86 Å away and 1 Ga is now 2.65 Å away), and lies 1.0 Å off the site, and one Ag atom has moved 0.9 Å towards the defect's site."]}, "run_times": {"this_property": ["Our DFT code, r²SCAN single point, 2 runs (8 atoms): 11 s (48 k-points) and 19 s (200 k-points) on 4 vCPUs.", "Our DFT code, r²SCAN single point with band energies, 3 runs (8 atoms): from 8 s (120 k-points, bands at 5 k-points) to 81 s (120 k-points, bands at 194 k-points) on 4 vCPUs, summing to 1.7 min.", "Our DFT code, HSE06 single point with band energies (8 atoms, 75 k-points, bands at 2 k-points): 1.7 min on 16 vCPUs (AMD EPYC).", "Our DFT code, r²SCAN DFPT Γ-point phonons, permittivity and Born charges with their ground state (8 atoms, 120 k-points, 7×7×7 k-mesh for the density and further k-points of its own for the field's response): 2.9 min on 16 vCPUs (AMD EPYC).", "pydefect, finite-size charge corrections, 12 runs: 2 to 3 s each on 4 vCPUs, summing to 29 s.", "Its runs, timed or not, include those on the perfect crystal, and any on an element, but not those behind its hull of competing phases."]}}